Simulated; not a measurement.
{"formula": "Ni15Al4Ge", "space_group": "P4/mmm", "property": "Bader charges", "method": {"name": "r²SCAN, with Bader's analysis of the density", "program": "our DFT code", "known_error": "In our tests on over 100 crystals, our DFT code's and VASP's mean charges of an element differed by 0.01 e in the median, and by about 0.3 e at most, in perchlorates, where our DFT code's match a calculation with all the electrons."}, "notes": ["Sites are numbered by element in the order of the structure's list, and are given only where an element's atoms differ by 0.05 e or more.", "A Bader charge is not an oxidation state: in a salt it's usually smaller, and in an alloy it also counts how the atoms share the space.", "Our own script averages the atoms' charges, and gives any maximum of the density on a bond between two like atoms of a non-metal or metalloid to those atoms.", "Electrons between the atoms, as in an electride, count as an atom's unless the density has a maximum there."], "caution": "The crystal's structure or ground state is in some doubt; see the notes after the results.", "structure": {"cell": {"a": 3.526, "c": 17.654}, "sites": [["Ni", "1a", 0, 0, 0], ["Ni", "2e", 0, 0.5, 0.5], ["Ni", "2g", 0, 0, 0.1998], ["Ni", "2g", 0, 0, 0.4001], ["Ni", "4i", 0, 0.5, 0.1002], ["Ni", "4i", 0, 0.5, 0.3003], ["Al", "2h", 0.5, 0.5, 0.2008], ["Al", "2h", 0.5, 0.5, 0.4001], ["Ge", "1c", 0.5, 0.5, 0]], "relaxed_in": "r²SCAN", "starting_structure": "a calculated one from the Materials Project"}, "values": {"mean_charges_e": {"Ni": -0.56, "Al": 2.05, "Ge": 0.22}, "charges_of_unlike_sites_e": {"Ni1": -0.1, "Ni2": -0.68, "Ni3": -0.66, "Ni4": -0.68, "Ni5": -0.38, "Ni6": -0.69}, "mean_basin_volumes_Å3": {"Ni": 12.5, "Al": 5.0, "Ge": 12.3}}, "ground_state": {"method": "r²SCAN", "program": "our DFT code", "energy_above_hull_meV_per_atom": 1, "magnetic_order": "ferromagnetic", "kind_of_order_is_decided_in_this_method": false}, "notes_on_the_results": {"notes": ["The remaining notes are on the crystal's structure and ground state.", "The magnetic order is undecided, since the lowest states are too close to rank with confidence. DFT often gives a metal weak moments that the real one lacks, so this one's may not be real."]}, "run_times": {"this_property": ["Our DFT code, r²SCAN single point with Bader charges (20 atoms, 968 k-points, spin-polarised): 90 s on 16 vCPUs (AMD EPYC)."]}}